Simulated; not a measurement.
{"formula": "YCuTeS", "space_group": "P2_1/c", "property": "point defect", "of": {"defect": "Y on Cu's site"}, "method": {"name": "HSE06 supercell at one k-point, with the atoms held where r²SCAN left them after a search in PBEsol, and corrected for its size", "program": "VASP 6.6.1, with our DFT code for the band gap and the permittivities, and pydefect 0.10.1 for the correction"}, "notes": ["Charges from +2 to 0 were calculated, in a supercell of 48 atoms whose images lie 9.7 Å apart. There, at one mean-value k-point, away from Γ, VASP relaxed ten defect structures with PBEsol, and then, with r²SCAN, the best at each charge that the defect held. A relaxation stops, often at its first step in the second functional, once it is predicted to gain under 4 meV more in the first or 8 meV in the second, and that gain is counted. One that runs out of steps may have up to 50 meV left. The size correction (after Kumagai and Oba) uses a static permittivity of 20 to 37 by axis.", "Only the nearest neighbours are listed, so longer bonds may be left out.", "A shallow level's depth isn't the hybrid's own, since the model takes its mass and permittivity from the study in r²SCAN.", "The remaining notes are on the crystal's structure and ground state.", "r²SCAN puts Cu's and Ag's filled d levels too high, so such a compound's gap is typically 0.6 to 1.1 eV too narrow, and can close.", "With spin–orbit coupling a gap in r²SCAN is usually too narrow, so it needn't be nearer the real one than the gap without."], "caution": "Some of these results are doubtful; see the notes after them.", "structure": {"cell": {"a": 6.309, "b": 7.42, "c": 7.441, "beta": 92.73}, "sites": [["Y", "4e", 0.1377, 0.0227, 0.2699], ["Cu", "4e", 0.4229, 0.6543, 0.4637], ["Te", "4e", 0.3791, 0.1115, 0.7242], ["S", "4e", 0.0774, 0.7322, 0.4993]], "relaxed_in": "r²SCAN", "starting_structure": "a guess, made by putting other elements into another crystal's structure, and relaxing or resizing it with learned potentials"}, "values": {"host_band_gap_eV": 1.13, "stable_charges": [2, 1, 0], "further_charges_may_be_stable": true, "transition_levels": [{"charges": "+2/+1", "above_valence_band_eV": 1.1, "below_conduction_band_eV": 0.04, "kind": "shallow donor"}, {"charges": "+1/0", "above_valence_band_eV": 1.13, "below_conduction_band_eV": 0.0, "kind": "shallow donor"}]}, "ground_state": {"method": "r²SCAN", "program": "our DFT code", "energy_above_hull_meV_per_atom": 35, "magnetic_order": "none"}, "notes_on_the_results": {"notes": ["VASP then ran HSE06 on two of the defect's structures and on the perfect cell, with the atoms held. Those are the states that were stable in r²SCAN or might become so, and the hybrid hasn't tested any other charge. The valence-band top is the perfect cell's highest level, moved by r²SCAN's step from its k-point to the true top, and the gap of 1.1 eV is HSE06's by our DFT code. These values leave out spin–orbit coupling, which narrows the ground state's gap by 0.10 eV.", "As the Fermi level rises through the gap, the defect's charge goes from +2 to +1, then 0. (+2/+1) is shallow: no deeper state of its electron was found, and a hydrogen-like model with a calculated band mass of 0.45 free-electron masses binds it by roughly 0.037 eV. (+1/0) is shallow: no deeper state of its electron was found, and a hydrogen-like model with a calculated band mass of 0.45 free-electron masses binds it by under 0.01 eV. No negative state was found to be stable in the gap.", "Counting from the valence-band top, the study from r²SCAN's energies, in the same gap, has (+2/+1) shallow, about 0.037 eV from the conduction-band bottom by a hydrogen-like model; (+1/0) shallow, under 0.01 eV from the conduction-band bottom by a hydrogen-like model.", "At a charge of +2, it has 1 S at 2.54 Å, 4 Te at 2.79 to 3.14 Å and 1 Cu at 2.98 Å, where Cu had 1 S at 2.28 Å, 1 Cu at 2.54 Å and 3 Te at 2.59 to 2.66 Å, and lies 0.7 Å off the site.", "No run was made at a negative charge, since the search stops where PBEsol shows no level of the defect's own for more electrons, so such a state isn't ruled out."], "on_the_method": {"known_error": "This sort of defect wasn't checked systematically, but donors' levels deeper than 0.1 eV were 0.3 eV from measured ones on average, and anion vacancies' 0.5 eV."}}, "run_times": {"this_property": ["Our DFT code, r²SCAN single point (16 atoms, 36 k-points): 15 s on 4 vCPUs (Intel Xeon).", "Our DFT code, HSE06 single point with band energies (16 atoms, 54 k-points, bands at 1 k-point): 4.4 min on 16 vCPUs (AMD EPYC).", "Our DFT code, HSE06 single point (16 atoms, 54 k-points): 3.6 min on 16 vCPUs (AMD EPYC).", "Our DFT code, r²SCAN single point with band energies (16 atoms, 54 k-points, bands at 4 k-points): 19 s on 4 vCPUs (Intel Xeon).", "Our DFT code, r²SCAN DFPT Γ-point phonons, permittivity and Born charges with their ground state (16 atoms, 108 k-points, 441-point k-mesh for the density and further k-points of its own for the field's response): 6.4 min on 16 vCPUs (AMD EPYC).", "pydefect, finite-size charge corrections, 8 runs: 2 to 3 s each on 4 vCPUs, summing to 18 s.", "Its runs, timed or not, include those on the perfect crystal, and the semilocal search for the defect's structures."]}}